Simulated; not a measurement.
{"formula": "In2TeS5", "space_group": "P1", "property": "lattice thermal conductivity", "of": {"temperature_K": 300}, "method": {"name": "the phonons' Boltzmann equation with three-phonon, four-phonon and isotope scattering, and wave-like tunnelling between branches, on forces from r²SCAN+rVV10", "program": "The DFT code, phono3py 4.13 and FourPhonon 1.3, with our own scripts for the force constants", "known_error": "In our tests near 300 K, some in PBEsol, crystals that were too anharmonic for this method or had imaginary modes came out at 0.3 to 4 times the measured value."}, "notes": ["The crystal is taken as perfectly ordered, and any mixing of its elements on one kind of site, as in a solid solution, would usually lower the conductivity, and greatly if their masses differ widely.", "An element's sites are numbered in the order in which the structure lists them.", "Wavevectors q are in the reciprocal axes of the conventional cell.", "The values leave out spin–orbit coupling.", "The remaining notes are on the crystal's structure and ground state.", "The gap in r²SCAN+rVV10 is typically 20 to 30% too narrow, by our tests."], "caution": "Some of these results are doubtful; see the notes after them.", "values": {"conductivity_W_per_m_K": null}, "structure": {"cell": {"a": 6.708, "b": 6.809, "c": 6.78, "alpha": 112.81, "beta": 98.18, "gamma": 120.93}, "sites": [["In", "1a", 0, 0, 0], ["In", "1a", 0.2799, 0.6276, 0.8817], ["Te", "1a", 0.0025, 0.5732, 0.2922], ["S", "1a", 0.2342, 0.4301, 0.4095], ["S", "1a", 0.239, 0.9212, 0.7754], ["S", "1a", 0.3258, 0.9517, 0.2963], ["S", "1a", 0.6328, 0.6148, 0.9713], ["S", "1a", 0.8805, 0.2384, 0.8499]], "relaxed_in": "r²SCAN+rVV10", "starting_structure": "a calculated one from the Alexandria database"}, "ground_state": {"method": "r²SCAN+rVV10", "program": "dft", "energy_above_hull_meV_per_atom": 114, "magnetic_order": "none"}, "notes_on_the_results": {"notes": ["The conductivity isn't settled, since at 300 K the calculated widths of its phonons are on average 9.5% of their frequencies, and we trust this perturbation theory only up to 8%. Without four-phonon scattering, whose calculated rates are unsure once they are so high, the mean width would be 6.0%. The fitted force constants give no imaginary phonon.", "The solution itself came to 0.49 W/(m K), as a mean over directions. That and the figures below may be far off, and count as no values. In our tests, crystals that were too anharmonic mostly came out at 0.4 to 0.9 times their measured conductivities, but CuI at 4 times. The force constants were fitted to the forces in 296 randomly displaced supercells, with Born charges found by perturbation theory with r²SCAN.", "By direction, the solution came to 0.53 W/(m K) along a, 0.56 along b and 0.50 along c, and its principal values are 0.36, 0.50 and 0.60. The lowest lies 19° from the normal to b and c.", "The heat capacity is 1.38 MJ/(m³ K). In displacements as large as classical thermal motion's, the cubic forces are 18% of the harmonic ones. The strongest bonds set that figure, which says little of a loosely held atom. Over all the modes, most of which carry little heat, the phonons' widths are on average 9.5% of their frequencies, and would be 6.0% without four-phonon scattering. Four-phonon collisions make 39% of the scattering of those that carry the heat.", "Half of the heat is carried by phonons below 24 cm⁻¹, and nine tenths below 126, in a spectrum that reaches 377 and whose widest gap runs from 144 to 164. Half is carried by free paths of over 8.2 nm, in modes that hold 0.58% of the heat capacity. Half is carried by phonons that are faster than 1.7 km/s, and half by those that live longer than 4.4 ps. These medians follow whichever modes still carry the heat, so more scattering can raise them.", "By frequency, in steps of 50 cm⁻¹ from zero, the shares of the heat are 79, 9, 3, 1, 2 and 2%, with 3% above 300. By branch, counted from the lowest at each wavevector, the first 6 carry 24, 26, 28, 2, 2 and 2%, and the other 18 together 16%.", "These are the 8 modes with the largest shares of the heat on this mesh of 1,331 wavevectors, each with its number of equivalent wavevectors, its frequency, speed and lifetime, and their joint share: branch 3 at q = (1/11, 0, 0), ×2, 17 cm⁻¹, 3.0 km/s, 38 ps, 5.7%; branch 3 at q = (1/11, −1/11, 0), ×2, 21 cm⁻¹, 4.0 km/s, 17 ps, 4.4%; branch 3 at q = (0, 1/11, 0), ×2, 21 cm⁻¹, 3.7 km/s, 16 ps, 3.6%; branch 2 at q = (1/11, −1/11, 0), ×2, 11 cm⁻¹, 2.1 km/s, 36 ps, 2.5%; branch 1 at q = (0, 1/11, −1/11), ×2, 9 cm⁻¹, 1.8 km/s, 40 ps, 2.1%; branch 3 at q = (1/11, 0, −1/11), ×2, 21 cm⁻¹, 3.4 km/s, 11 ps, 2.0%; branch 2 at q = (0, 1/11, −1/11), ×2, 13 cm⁻¹, 2.3 km/s, 15 ps, 1.3%; branch 2 at q = (0, 0, 1/11), ×2, 10 cm⁻¹, 2.2 km/s, 15 ps, 1.3%. The modes nearest Γ also stand for the longer waves that the mesh misses, so their shares, and those of the lowest frequencies, depend on the mesh. The four-phonon rates are sampled at random, so the lifetime and share of a mode that is scattered mostly that way can be far off.", "It would be 48% higher without four-phonon scattering, the same with one isotope of each element, and the same by relaxation times, which treat every collision as resisting the flow. Tunnelling between modes gives 37% of it, or 0.18 W/(m K), which is left out of the shares of the heat above. Our own correction for the longest sound waves, which phono3py's mesh samples poorly, gives 10% of the conductivity. In grains of 100 nm, whose walls scatter every phonon, it is 0.43 W/(m K), or 88% as much. Of the heat in those grains, tunnelling aside, half is carried below 27 cm⁻¹ and nine tenths below 170, and the lowest three branches carry 74%. With the bulk crystal's tunnelling, the conductivity within such a grain is 0.45 W/(m K) along a, 0.49 along b and 0.47 along c. Tunnelling isn't calculated again for the mean values without four-phonon scattering, with one isotope of each element and in grains, but is held at 0.18 W/(m K).", "By the fitted force constants, the lowest optical mode at Γ is 43 cm⁻¹, with 59% of its kinetic energy on In (30% on In1 and 29% on In2) and 38% on S (24% on S4); and the lowest mode of the waves that double the cell, at q = (1/2, 0, 1/2), is 14 cm⁻¹, with 51% of its kinetic energy on S (29% on S4), 34% on Te and 16% on In (12% on In1). Under 40 cm⁻¹ the fit can be off by tens of cm⁻¹, and can hide a weak instability.", "At 300 K its phonons are strongly damped. Heat then also shifts their frequencies, which is left out, and can change the value by a third or more.", "A separate calculation of its harmonic spectrum, by frozen waves, found no imaginary mode at its own wavevectors."]}, "run_times": {"this_property": ["Drawing of randomly displaced supercells: 2 s on 4 vCPUs (AMD EPYC).", "r²SCAN+rVV10 single point, 274 runs: from 6 s (24 atoms, 12 k-points) to 26 s (40 atoms, 9 k-points) on 16 vCPUs, summing to 52 min.", "r²SCAN+rVV10 single point, 26 runs (24 atoms, 9 k-points): 17 to 22 s each on 4 vCPUs (AMD EPYC), summing to 8.6 min.", "r²SCAN DFPT permittivity and Born charges with their ground state (8 atoms, 80 k-points, further k-points of its own for the field's response): 38 s on 16 vCPUs (AMD EPYC).", "phono3py and FourPhonon, phonon Boltzmann transport with three-phonon scattering and randomly sampled four-phonon processes, after a fit of force constants to given forces (8 atoms, 1,331 three-phonon q-points): 13 min on 16 vCPUs (AMD EPYC).", "Together these used 18 vCPU-hours."]}}